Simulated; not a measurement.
{"material": "amorphous SiO₂/largely crystalline HfO₂ with an oxide layer of Be, at 10.9×10¹⁴ cations/cm²", "family": "thinner and thicker dipole layers between amorphous silica and largely crystalline hafnia", "design": {"dopant": "Be", "codopant": null, "share": 50, "cations": 12}, "added_cations_1e14_per_cm2": {"Be": 10.88}, "method": "Learned potentials made this structure. NEP89 quenched the two films, and PET-MAD relaxed them, and then, with every mass set to 25 u, melted the middle of the stack at 5000 K, held it at 3200 K for 4.5 ps, cooled it to 1400 K in 9 ps and then to 100 K, and relaxed it. r²SCAN at 500 eV (PAW, Γ point, dipole correction) then relaxed it for up to 12 steps, towards 0.12 eV/Å. Atoms tagged 0 stayed where the potentials put them, and those tagged 2 moved as one body. The undoped stacks' and crystalline oxides' values were calculated beforehand in the DFT code, with the same PAW files. A threshold shift is the vacuum step of a blank, which is the same stack with a layer of HfO₂, less this stack's. The blank's layer has as many cations as this one. What HSE06 adds to the blank is taken from a blank with eight. No cell was tested for whether bonds still join the silica to the hafnia.", "check_against_measurements": "At this dose the method failed its check. With La, Al and Y, mean shifts from the blank were 0.37 V off, where predicting no shift gives 0.29, though the three came out in the measured order. From the stack with no layer, which wasn't the check's zero, they were 0.20 V off. The measured values were interpolated or scaled from other doses, and the other elements and quantities are unchecked at this one. No measured shift was compared for Be.", "limits": "There is no silicon channel, gate metal or fixed charge, and the layer was put at the interface by hand. The potentials have no explicit long-range electrostatics. PET-MAD's energies favour large dipoles more than r²SCAN's do, so it probably exaggerates differences between layers. The slab's free faces can set its gap. The melt's height is fixed by an assumed volume for each oxide, which the added thickness mostly repeats.", "note": "This is one small glass. Its step scatters from glass to glass by 0.6 to 1.2 V, depending on the layer, so only the mean of many is a prediction. A state's shares are as the DFT code divides it among the atoms, and another division would give other shares.", "zero_of_the_shifts": "The blank only adds HfO₂ to HfO₂, which should shift nothing, yet its vacuum step lies 0.41 ± 0.05 V from that of the stack with no layer, for an unknown cause. So the zero of these shifts is unsure by about that much, and those from the blank were mostly more negative than the measured ones. This layer's mean shift is negative from the blank and positive from the stack with no layer, so the calculation doesn't show which way it moves a threshold.", "threshold_shift_of_all_cells_V": {"mean": -0.054, "standard_error": 0.084, "cells": 128, "mean_from_the_stack_with_no_layer": 0.356}, "r2SCAN": {"vacuum_step_hafnia_less_silica_eV": -1.362, "slab_gap_eV": 4.184, "highest_filled_state_shares": {"O": 0.94, "Si": 0.01, "Hf": 0.02, "Be": 0.04}, "lowest_empty_state_shares": {"O": 0.4, "Si": 0.0, "Hf": 0.6, "Be": 0.01}, "threshold_shift_V": 0.009, "largest_force_left_eV_per_angstrom": 0.065, "dopants": {"Be": {"effective_coordination_number": 3.32, "oxygen_bond_angstrom": 1.597, "share_of_its_oxygens_on_Si": 0.54, "share_of_its_oxygens_on_Hf": 0.5}}, "Si_O_Si_bridges": 38, "oxygens_on_one_Si": 20, "O_O_bonds": 0}, "structure_from_the_learned_potentials": {"cell_angstrom": [10.5, 10.5, 28.0], "elements": "O O O O Si Si O Si Si Si Si O O Si O O O O Si O O O Si O O O Si Si O Si Si Si Si O O O O Si O O O Si O Si O O O O Si O O O O O O Si Si O Si O O O O O Si O O O O Si O O Hf O O O O O O O O O O O O O O Hf O Hf O Hf O O Hf O O O O O Hf Hf O Hf O O O O O Hf O Hf Hf Hf O Hf O Hf O Hf O O O O O O Hf Hf Hf O Hf O O O Hf Hf Hf O O O O Hf Hf O O O O O Be Be O O O Be O O Be O Be Be Be Be O Be Be Be Be O", "tags": "111001101011111101001001001001000101011101111011100000110100111010100101112111121122211222112212121121212222222112221212121211122212112121121112111111111111111111111111", "positions_angstrom": [[1.783, 2.573, 9.183], [2.117, 4.624, 13.734], [4.586, 3.326, 13.731], [1.158, 9.436, 7.217], [10.282, 9.322, 8.023], [9.044, 6.767, 11.265], [4.46, 9.395, 10.656], [3.871, 9.848, 6.531], [3.153, 1.944, 9.826], [7.702, 5.45, 6.483], [3.159, 9.62, 9.67], [6.434, 9.611, 12.363], [1.427, 4.298, 11.162], [2.59, 7.929, 13.778], [4.493, 0.875, 12.525], [10.382, 3.437, 13.081], [6.388, 6.367, 6.283], [2.114, 8.408, 9.876], [8.786, 3.986, 8.876], [4.925, 8.612, 6.361], [10.285, 4.45, 9.178], [4.45, 1.598, 8.853], [5.206, 7.167, 7.044], [4.076, 8.836, 13.266], [5.641, 7.363, 8.609], [8.546, 9.056, 5.443], [6.861, 7.947, 12.679], [4.771, 2.083, 7.339], [7.656, 3.997, 5.748], [1.307, 4.086, 9.559], [1.164, 9.407, 5.605], [3.706, 4.853, 7.939], [9.131, 0.048, 5.846], [4.779, 4.776, 9.158], [3.899, 6.18, 7.004], [8.098, 3.545, 10.285], [9.299, 10.493, 7.476], [9.174, 5.827, 17.032], [3.55, 1.31, 14.882], [7.806, 4.858, 16.879], [9.624, 7.906, 7.563], [1.277, 8.008, 11.21], [6.141, 7.268, 11.38], [3.691, 1.985, 13.407], [7.151, 9.247, 9.902], [0.422, 7.996, 5.197], [4.952, 9.69, 15.57], [6.742, 1.24, 10.749], [6.678, 7.668, 9.836], [3.931, 3.467, 7.108], [6.352, 2.299, 7.207], [4.395, 0.877, 6.296], [0.125, 0.099, 5.14], [2.744, 9.601, 5.346], [1.058, 7.348, 14.235], [4.692, 9.823, 12.202], [9.46, 7.758, 5.927], [2.398, 7.482, 12.2], [7.792, 2.586, 6.554], [8.871, 6.288, 5.707], [8.521, 7.993, 12.372], [8.674, 5.472, 12.12], [0.089, 6.946, 10.911], [8.246, 1.367, 5.564], [7.39, 10.357, 11.057], [8.867, 2.793, 7.765], [2.573, 0.496, 10.303], [2.251, 5.004, 8.638], [7.91, 5.144, 8.088], [1.432, 3.668, 12.652], [3.472, 9.816, 8.119], [10.312, 9.588, 9.561], [6.253, 0.521, 16.276], [7.399, 3.811, 13.393], [1.455, 9.479, 22.858], [7.512, 3.03, 19.12], [9.75, 5.839, 15.485], [8.742, 7.12, 17.822], [2.895, 5.77, 19.081], [6.698, 5.981, 22.86], [3.448, 9.297, 19.134], [5.122, 5.516, 16.096], [1.77, 7.728, 21.041], [9.513, 9.484, 22.808], [9.51, 5.988, 22.815], [10.194, 4.855, 17.884], [7.852, 9.551, 16.217], [5.55, 0.731, 22.429], [4.3, 4.238, 20.848], [8.142, 5.984, 21.338], [9.448, 2.812, 15.671], [4.304, 7.172, 18.73], [4.3, 0.731, 20.843], [7.026, 4.233, 21.045], [8.936, 3.137, 17.737], [7.025, 0.732, 21.044], [2.198, 2.228, 12.82], [4.256, 5.991, 22.806], [5.851, 5.335, 18.755], [8.516, 1.173, 17.488], [5.554, 4.232, 22.432], [4.228, 0.677, 18.706], [7.024, 7.733, 21.047], [10.118, 0.441, 18.794], [1.773, 0.731, 21.041], [9.552, 0.732, 20.854], [9.512, 2.482, 22.809], [6.699, 9.483, 22.86], [1.771, 4.235, 21.035], [2.888, 9.48, 21.324], [4.257, 9.484, 22.798], [5.053, 7.616, 15.594], [3.279, 4.842, 15.303], [0.308, 0.73, 22.435], [9.551, 4.235, 20.855], [5.55, 7.732, 22.433], [8.546, 9.654, 19.284], [0.308, 4.231, 22.436], [5.979, 7.47, 17.466], [0.305, 7.73, 22.439], [0.277, 0.087, 16.846], [1.454, 5.977, 22.859], [5.977, 10.173, 18.211], [1.455, 2.484, 22.852], [0.498, 9.269, 11.945], [2.975, 2.469, 19.154], [9.118, 4.21, 14.292], [2.891, 5.982, 21.327], [8.14, 9.483, 21.337], [4.257, 2.483, 22.797], [1.828, 4.033, 18.21], [6.699, 2.482, 22.856], [6.053, 3.867, 11.437], [3.003, 0.353, 17.029], [8.142, 2.482, 21.335], [7.555, 8.706, 17.922], [2.889, 2.484, 21.322], [4.997, 1.841, 17.123], [0.197, 2.48, 18.557], [9.553, 7.729, 20.854], [3.452, 7.807, 17.064], [1.824, 9.175, 17.45], [9.21, 0.604, 15.573], [4.3, 7.731, 20.845], [8.125, 6.894, 9.935], [9.956, 9.674, 14.322], [2.291, 9.273, 14.877], [3.77, 2.972, 10.875], [7.658, 4.355, 11.767], [3.527, 1.871, 16.399], [3.561, 6.794, 14.515], [0.569, 7.973, 16.479], [1.828, 5.52, 16.44], [0.612, 8.698, 15.002], [2.816, 3.265, 16.612], [6.492, 7.477, 14.128], [4.771, 4.043, 10.464], [0.886, 9.523, 19.123], [6.494, 4.161, 19.476], [9.647, 9.346, 12.847], [10.186, 10.092, 10.902], [5.916, 3.614, 13.013], [7.421, 1.205, 14.871], [0.831, 6.608, 15.677], [6.844, 2.705, 10.629], [3.42, 10.302, 15.391], [6.239, 5.408, 17.24], [8.883, 10.442, 11.709]]}, "structure_after_r2SCAN": {"cell_angstrom": [10.5, 10.5, 28.0], "elements": "O O O O Si Si O Si Si Si Si O O Si O O O O Si O O O Si O O O Si Si O Si Si Si Si O O O O Si O O O Si O Si O O O O Si O O O O O O Si Si O Si O O O O O Si O O O O Si O O Hf O O O O O O O O O O O O O O Hf O Hf O Hf O O Hf O O O O O Hf Hf O Hf O O O O O Hf O Hf Hf Hf O Hf O Hf O Hf O O O O O O Hf Hf Hf O Hf O O O Hf Hf Hf O O O O Hf Hf O O O O O Be Be O O O Be O O Be O Be Be Be Be O Be Be Be Be O", "tags": "111001101011111101001001001001000101011101111011100000110100111010100101112111121122211222112212121121212222222112221212121211122212112121121112111111111111111111111111", "positions_angstrom": [[1.775, 2.55, 9.124], [2.044, 4.505, 13.685], [4.527, 3.191, 13.687], [1.158, 9.436, 7.217], [10.282, 9.322, 8.023], [9.006, 6.7, 11.263], [4.416, 9.321, 10.643], [3.871, 9.848, 6.531], [3.13, 1.916, 9.8], [7.702, 5.45, 6.483], [3.127, 9.585, 9.658], [6.392, 9.544, 12.363], [1.383, 4.227, 11.129], [2.497, 7.796, 13.728], [4.424, 0.766, 12.49], [10.316, 3.306, 13.006], [6.388, 6.367, 6.283], [2.072, 8.377, 9.842], [8.786, 3.986, 8.876], [4.925, 8.612, 6.361], [10.282, 4.45, 9.156], [4.45, 1.598, 8.853], [5.206, 7.167, 7.044], [4.048, 8.7, 13.246], [5.641, 7.363, 8.609], [8.546, 9.056, 5.443], [6.818, 7.882, 12.673], [4.771, 2.083, 7.339], [7.656, 3.997, 5.748], [1.3, 4.058, 9.524], [1.164, 9.407, 5.605], [3.706, 4.853, 7.939], [9.131, 0.048, 5.846], [4.775, 4.766, 9.158], [3.899, 6.18, 7.004], [8.078, 3.514, 10.264], [9.299, 10.493, 7.476], [9.051, 5.719, 16.964], [3.418, 1.184, 14.821], [7.678, 4.755, 16.822], [9.624, 7.906, 7.563], [1.231, 7.953, 11.166], [6.105, 7.218, 11.368], [3.61, 1.87, 13.361], [7.122, 9.212, 9.91], [0.422, 7.996, 5.197], [4.85, 9.59, 15.539], [6.732, 1.203, 10.761], [6.66, 7.636, 9.839], [3.931, 3.467, 7.108], [6.352, 2.299, 7.207], [4.395, 0.877, 6.296], [0.125, 0.099, 5.14], [2.744, 9.601, 5.346], [0.962, 7.209, 14.16], [4.644, 9.713, 12.196], [9.46, 7.758, 5.927], [2.349, 7.392, 12.142], [7.792, 2.586, 6.554], [8.871, 6.288, 5.707], [8.478, 7.921, 12.366], [8.632, 5.399, 12.109], [0.042, 6.888, 10.884], [8.246, 1.367, 5.564], [7.353, 10.31, 11.074], [8.867, 2.793, 7.765], [2.554, 0.469, 10.279], [2.251, 5.004, 8.638], [7.91, 5.144, 8.088], [1.369, 3.558, 12.597], [3.472, 9.816, 8.119], [10.303, 9.595, 9.56], [6.155, 0.441, 16.241], [7.343, 3.694, 13.345], [1.277, 9.352, 22.777], [7.358, 2.91, 19.035], [9.638, 5.721, 15.42], [8.613, 7.019, 17.735], [2.74, 5.641, 19.0], [6.52, 5.853, 22.78], [3.279, 9.169, 19.06], [5.005, 5.393, 16.047], [1.592, 7.601, 20.96], [9.335, 9.356, 22.727], [9.331, 5.861, 22.734], [10.059, 4.743, 17.819], [7.734, 9.44, 16.167], [5.372, 0.604, 22.348], [4.122, 4.111, 20.767], [7.964, 5.857, 21.258], [9.34, 2.692, 15.598], [4.152, 7.038, 18.654], [4.122, 0.604, 20.762], [6.848, 4.106, 20.964], [8.79, 3.025, 17.655], [6.846, 0.605, 20.964], [2.128, 2.115, 12.746], [4.078, 5.864, 22.725], [5.726, 5.231, 18.696], [8.336, 1.07, 17.393], [5.376, 4.105, 22.352], [4.081, 0.54, 18.631], [6.846, 7.606, 20.966], [9.946, 0.312, 18.726], [1.595, 0.604, 20.96], [9.374, 0.605, 20.774], [9.334, 2.355, 22.729], [6.521, 9.356, 22.78], [1.592, 4.108, 20.954], [2.71, 9.353, 21.244], [4.079, 9.356, 22.717], [4.93, 7.526, 15.523], [3.175, 4.712, 15.276], [0.129, 0.603, 22.355], [9.373, 4.108, 20.775], [5.372, 7.605, 22.352], [8.379, 9.534, 19.201], [0.13, 4.104, 22.355], [5.833, 7.354, 17.392], [0.127, 7.602, 22.358], [0.132, -0.027, 16.793], [1.276, 5.85, 22.778], [5.826, 10.048, 18.158], [1.277, 2.357, 22.771], [0.462, 9.199, 11.935], [2.803, 2.339, 19.08], [9.063, 4.096, 14.222], [2.712, 5.855, 21.246], [7.962, 9.355, 21.256], [4.079, 2.356, 22.716], [1.678, 3.894, 18.148], [6.52, 2.355, 22.776], [6.015, 3.802, 11.402], [2.856, 0.225, 16.951], [7.964, 2.355, 21.254], [7.396, 8.58, 17.844], [2.711, 2.357, 21.242], [4.84, 1.723, 17.064], [0.031, 2.36, 18.489], [9.374, 7.602, 20.774], [3.321, 7.689, 16.995], [1.674, 9.058, 17.395], [9.094, 0.481, 15.499], [4.121, 7.604, 20.764], [8.098, 6.857, 9.934], [9.866, 9.534, 14.288], [2.196, 9.142, 14.792], [3.721, 2.95, 10.856], [7.614, 4.279, 11.759], [3.372, 1.738, 16.338], [3.462, 6.659, 14.464], [0.454, 7.849, 16.398], [1.7, 5.397, 16.369], [0.503, 8.554, 14.931], [2.662, 3.127, 16.546], [6.438, 7.385, 14.109], [4.733, 4.014, 10.456], [0.725, 9.413, 19.062], [6.357, 4.044, 19.405], [9.591, 9.246, 12.814], [10.155, 10.052, 10.913], [5.858, 3.483, 12.97], [7.298, 1.069, 14.789], [0.722, 6.479, 15.612], [6.821, 2.66, 10.587], [3.314, 10.174, 15.335], [6.116, 5.302, 17.18], [8.846, 10.372, 11.722]]}, "run_times": ["melt and quench of 2 cells with the learned potential PET-MAD, 64 runs (168 atoms): 2,757 to 4,748 s each on 4 vCPUs (AMD EPYC, Intel Xeon).", "r²SCAN relaxation, 128 runs (168 atoms): 110 to 756 s each on 16 vCPUs (AMD EPYC, Intel Xeon).", "HSE06 single point, 4 runs (168 atoms): 396 to 638 s each on 16 vCPUs (AMD EPYC, Intel Xeon)."]}